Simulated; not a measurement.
{"subject": "A step of wet etching: the Si–N bond of Si(NH₂)F₂–NHSiH₃, attacked in water by water, with 3 further water molecules", "context": "The cluster is a free molecule that stands for one site of silicon nitride, with no lattice to hold it. The etchant is met in rinses and every aqueous bath. Clusters and etchants are crossed systematically, so this needn't be a workable etch, and one step's rate isn't a film's etch rate.", "cluster_smiles": "N[Si:1](F)(F)[NH:2][SiH3]", "etchant_smiles": "[OH2:3]", "numbered_atoms": "1 is the centre, 2 leaves it, and 3 or an atom like it attacks. Protons on N, O, S and halogens are free to move, so the names are of the starting forms.", "total_charge": 0, "method": {"search": "A learned potential (OrbMol-v2), with a correction for the solvent that we fitted to DFT, searched at random for the complexes, intermediates and saddles, with protons passing directly or by way of the other molecules. It kept only paths on which the named etchant breaks the named bond, though a water may bind the centre too, and which leave the cluster's other bonds whole. So an attack by another of the molecules, on another bond or on a capping group may be faster. Most of that search ran on a quicker network that we taught to copy the potential, which then refined the lowest. All structures are closed shells, so no path by way of radicals, or of the solid's own electrons and holes, was searched.", "structures_and_vibrations": "B3LYP-D4 in PySCF, in a C-PCM continuum of water with SMD's radii (but at least 2 Å for metals), then converged the lowest candidates, followed each saddle downhill to both its ends by relaxations in short steps, and gave the vibrations, by differences of its forces. Its basis is def2-SVP on H to F, and def2-TZVP on heavier atoms without the main groups' f functions, with diffuse functions on N, chalcogens and halogens. Every structure, vibration and energy here is from DFT or beyond. ", "energies": "Final energies are single points by PySCF, in the def2-TZVPD basis with density fitting, in SMD's continuum of water at 25 °C, with SMD18's radii for Br and I and at least 2 Å for each metal. Elements past Kr have def2's scalar-relativistic core potentials, and there is no other relativity, no spin–orbit coupling and no counterpoise correction. The second continuum is C-PCM, with 1.2 times the van der Waals radii (1.32 Å for H, and at least 2.4 Å for metals) and no surface tensions. The values in a vacuum are on the same structures. There most ions with two or more negative charges don't bind their last electrons, which only the basis holds in. CCSD(T) is a composite estimate of its basis limit in a vacuum, with ωB97M-V's solvation energy added: Hartree–Fock in quadruple zeta, MP2's correlation extrapolated from triple and quadruple zeta (both by PySCF), and Psi4's DLPNO-CCSD(T) less its local MP2 in triple zeta, with its normal cut-offs, but for a tight one on pairs and looser ones on triples. The bases are jun-cc-pV(n+d)Z for H, B to F and Al to Cl, cc-pwCVnZ for the d block, and aug-cc-pwCVnZ less its highest diffuse shell for the heavier p block, with core potentials from Cu on. The d block's outer cores and the heavier p block's d shells are correlated, and other cores are frozen. On 14 small reactions of ours, the local approximation was 0.014 eV (0.6% of their mean size) from canonical CCSD(T) on average, and at most 0.04 eV (3%), and bound every complex a little too weakly.", "charges_and_bond_orders": "Charges, Wiberg's bond orders (both in intrinsic atomic orbitals) and frontier levels are ωB97M-V's in SMD. Atoms are numbered by their lines in that point's own structure, and angles are in degrees.", "free_energies": "A free energy adds to each method's energy the zero-point and thermal terms of a rigid rotor and harmonic oscillator, with Grimme's free-rotor entropy for soft modes, at 1 mol/L. Each state is the lowest arrangement that was found for it, with no symmetry number or entropy of conformers, so values are for one bond. Changes of conformer and of hydrogen bonds, the moves of protons away from an intermediate's centre or within the reactants' and products' complexes, and a metal's uptake of water are all taken to be fast.", "barriers_and_rates": "The barrier is the largest rise in free energy along the path, from the separate reactants, their complex, or any intermediate that is reached before that rise's top. B3LYP-D4, with estimated thermal terms, judges which minima off the path are so reached. But where such a minimum seemed deep enough to raise the barrier, and its way in lay within about 30 kJ/mol of that top, ωB97M-V at 25 °C settles it for all methods. Every method's barrier is along the path that is lowest by ωB97M-V, which needn't be its own lowest. Rates are Eyring's, with no tunnelling or recrossing. The continuum is that of pure water at 25 °C at every temperature, which is a rough stand-in for a hot or concentrated bath, and its own entropy is counted in the energy. Bringing molecules together costs a gas's entropy here, so a barrier from the separate reactants probably grows too fast with temperature, by roughly 15 kJ/mol in 100 K, and these rates give no reliable activation energy."}, "known_errors": "These calculations missed their check against measurements, in every method. On 31 measured rates of molecules in water, ωB97M-V's barriers are 13 kJ/mol (17%) off on average, which is over a hundredfold in rate. It orders 49 of 53 clearly different pairs of molecules' rates rightly, but its differences are about as far off as the measured ones are large. Against 19 etch rates of Si, Ge and their compounds, each taken as one site's barrier, it's 27 kJ/mol (30%) off, and orders only 16 of 21 clear pairs rightly, so it doesn't predict selectivities. Its 22 activation energies are 30 kJ/mol (51%) too low on average. No molecule tested an oxidation, fluoride's attack on Si, or any bond of Si or Ge but Si–O, and nothing tested HfO₂, ZrO₂, a low-k film or any III–V compound but AlN. For Si–N bonds, ωB97M-V's barriers are 38 kJ/mol (40%) too low on average against six etch rates of silicon nitride, and they wrongly make it faster than silica in dilute HF. In our own tests, three new searches in place of the one, with an earlier and less thorough way of following them up, moved 102 barriers by 4 kJ/mol (6%) on average, 13 of them by over 10, and by at most 26. Converging and vibrating the structures again in a triple-zeta basis on every atom moved 21 smaller cases' barriers by 1.2 kJ/mol (1.4%) on average, and by at most 4. The forces leave out the grid's response. Adding it, on a finer grid, moved 34 structures' free energies by 0.3 kJ/mol on average (0.4% of a typical barrier), and by at most 3.", "separate_reactants": {"about": "The zero of every level is the cluster alone at 1 mol/L, and the etchant together with its waters at 13.8 mol/L, which is pure water's 55.3 shared among such clusters, each in the continuum.", "cluster": {"centre": "Si2", "centre's_charge": 1.97, "centre's_neighbours": [{"atoms": "Si2–N5", "group": "NH(Si), which leaves", "length_ang": 1.686, "bond_order": 0.83, "charge": -1.21, "hydrogen_bonds_accepted": 0}, {"atoms": "Si2–N1", "group": "NH₂", "length_ang": 1.676, "bond_order": 0.87, "charge": -1.06, "hydrogen_bonds_accepted": 0, "angle_from_the_leaving_atom": 112}, {"atoms": "Si2–F3", "group": "F", "length_ang": 1.616, "bond_order": 0.62, "charge": -0.59, "hydrogen_bonds_accepted": 0, "angle_from_the_leaving_atom": 107}, {"atoms": "Si2–F4", "group": "F", "length_ang": 1.615, "bond_order": 0.62, "charge": -0.59, "hydrogen_bonds_accepted": 0, "angle_from_the_leaving_atom": 114}], "highest_filled_eV": -10.246, "lowest_empty_eV": 0.798}, "etchant_with_its_waters": {"molecules": "4 H₂O", "highest_filled_eV": -11.552}}, "mechanism": "associative: the centre takes a new group, and the bond breaks afterwards", "lowest_path_found": [{"point": "the reactants' complex", "molecules": "Si₂H₆N₂F₂ + 4 H₂O", "free_energy_at_25_C_kJ_per_mol": {"ωB97M-V": 20.8, "PBE0-D3(BJ)": 17.5, "r²SCAN-D4": 16.6, "LC-ωPBE-D3(BJ)": 22.7, "CCSD(T)": 22.6, "ωB97M-V in C-PCM": 22.7}, "energy_without_thermal_terms_by_ωB97M-V_kJ_per_mol": -24.4, "centre": "Si2", "centre's_charge": 1.96, "centre's_neighbours": [{"atoms": "Si2–N5", "group": "NH(Si), which leaves", "length_ang": 1.679, "bond_order": 0.85, "charge": -1.22, "hydrogen_bonds_accepted": 0}, {"atoms": "Si2–N1", "group": "NH₂", "length_ang": 1.694, "bond_order": 0.83, "charge": -1.04, "hydrogen_bonds_accepted": 1, "angle_from_the_leaving_atom": 113}, {"atoms": "Si2–F3", "group": "F", "length_ang": 1.615, "bond_order": 0.62, "charge": -0.58, "hydrogen_bonds_accepted": 0, "angle_from_the_leaving_atom": 107}, {"atoms": "Si2–F4", "group": "F", "length_ang": 1.613, "bond_order": 0.62, "charge": -0.58, "hydrogen_bonds_accepted": 0, "angle_from_the_leaving_atom": 114}]}, {"point": "saddle 1", "what": "Between the two ends of its descents, Si2–O8 forms.", "unstable_mode_per_cm": "114i", "that_mode_mostly_changes": ["Si2–O8"], "free_energy_at_25_C_kJ_per_mol": {"ωB97M-V": 34.0, "PBE0-D3(BJ)": 36.1, "r²SCAN-D4": 32.0, "LC-ωPBE-D3(BJ)": 35.6, "CCSD(T)": 39.7, "ωB97M-V in C-PCM": 41.9}, "energy_without_thermal_terms_by_ωB97M-V_kJ_per_mol": -17.4, "centre": "Si2", "centre's_charge": 1.92, "centre's_neighbours": [{"atoms": "Si2–N5", "group": "NH(Si), which leaves", "length_ang": 1.701, "bond_order": 0.8, "charge": -1.2, "hydrogen_bonds_accepted": 0}, {"atoms": "Si2–N1", "group": "NH₂", "length_ang": 1.713, "bond_order": 0.79, "charge": -1.02, "hydrogen_bonds_accepted": 1, "angle_from_the_leaving_atom": 123}, {"atoms": "Si2–F3", "group": "F", "length_ang": 1.646, "bond_order": 0.57, "charge": -0.61, "hydrogen_bonds_accepted": 0, "angle_from_the_leaving_atom": 98}, {"atoms": "Si2–F4", "group": "F", "length_ang": 1.62, "bond_order": 0.61, "charge": -0.58, "hydrogen_bonds_accepted": 0, "angle_from_the_leaving_atom": 115}, {"atoms": "Si2–O8", "group": "OH₂", "length_ang": 2.363, "bond_order": 0.18, "charge": -0.72, "hydrogen_bonds_accepted": 1, "angle_from_the_leaving_atom": 84}], "other_imaginary_modes_counted_as_real_per_cm": ["46i"]}, {"point": "intermediate 1", "what": "an adduct", "molecules": "Si₂H₈N₂OF₂ + 3 H₂O", "free_energy_at_25_C_kJ_per_mol": {"ωB97M-V": 21.6, "PBE0-D3(BJ)": 21.8, "r²SCAN-D4": 16.4, "LC-ωPBE-D3(BJ)": 20.5, "CCSD(T)": 27.6, "ωB97M-V in C-PCM": 25.9}, "energy_without_thermal_terms_by_ωB97M-V_kJ_per_mol": -34.1, "centre": "Si2", "centre's_charge": 1.89, "centre's_neighbours": [{"atoms": "Si2–N5", "group": "NH(Si), which leaves", "length_ang": 1.722, "bond_order": 0.77, "charge": -1.19, "hydrogen_bonds_accepted": 0}, {"atoms": "Si2–N1", "group": "NH₂", "length_ang": 1.732, "bond_order": 0.76, "charge": -1.02, "hydrogen_bonds_accepted": 1, "angle_from_the_leaving_atom": 124}, {"atoms": "Si2–F3", "group": "F", "length_ang": 1.699, "bond_order": 0.5, "charge": -0.63, "hydrogen_bonds_accepted": 0, "angle_from_the_leaving_atom": 92}, {"atoms": "Si2–F4", "group": "F", "length_ang": 1.643, "bond_order": 0.58, "charge": -0.6, "hydrogen_bonds_accepted": 0, "angle_from_the_leaving_atom": 117}, {"atoms": "Si2–O8", "group": "OH₂", "length_ang": 1.922, "bond_order": 0.39, "charge": -0.72, "hydrogen_bonds_accepted": 0, "angle_from_the_leaving_atom": 91}], "imaginary_modes_counted_as_real_per_cm": ["92i"]}, {"point": "saddle 2", "what": "Between the two ends of its descents, H19 moves from O8 to O10.", "unstable_mode_per_cm": "164i", "that_mode_mostly_changes": ["O8–H19", "O10–H19"], "free_energy_at_25_C_kJ_per_mol": {"ωB97M-V": 39.2, "PBE0-D3(BJ)": 34.2, "r²SCAN-D4": 23.6, "LC-ωPBE-D3(BJ)": 36.3, "CCSD(T)": 49.9, "ωB97M-V in C-PCM": 46.5}, "energy_without_thermal_terms_by_ωB97M-V_kJ_per_mol": -15.4, "centre": "Si2", "centre's_charge": 1.87, "centre's_neighbours": [{"atoms": "Si2–N5", "group": "NH(Si), which leaves", "length_ang": 1.73, "bond_order": 0.76, "charge": -1.19, "hydrogen_bonds_accepted": 0}, {"atoms": "Si2–N1", "group": "NH₂", "length_ang": 1.754, "bond_order": 0.73, "charge": -1.0, "hydrogen_bonds_accepted": 1, "angle_from_the_leaving_atom": 127}, {"atoms": "Si2–F3", "group": "F", "length_ang": 1.713, "bond_order": 0.48, "charge": -0.66, "hydrogen_bonds_accepted": 0, "angle_from_the_leaving_atom": 93}, {"atoms": "Si2–F4", "group": "F", "length_ang": 1.758, "bond_order": 0.44, "charge": -0.64, "hydrogen_bonds_accepted": 1, "angle_from_the_leaving_atom": 89}, {"atoms": "Si2–O8", "group": "OH", "length_ang": 1.725, "bond_order": 0.6, "charge": -0.81, "hydrogen_bonds_accepted": 1, "angle_from_the_leaving_atom": 118}], "other_changing_bonds": [{"atoms": "O8–H19", "length_ang": 1.308, "bond_order": 0.33}, {"atoms": "O10–H19", "length_ang": 1.126, "bond_order": 0.51}]}, {"point": "intermediate 2", "what": "an adduct", "molecules": "Si₂H₇N₂OF₂⁻ + H₃O⁺ + 2 H₂O", "free_energy_at_25_C_kJ_per_mol": {"ωB97M-V": 35.7, "PBE0-D3(BJ)": 30.3, "r²SCAN-D4": 21.1, "LC-ωPBE-D3(BJ)": 34.0, "CCSD(T)": 45.5, "ωB97M-V in C-PCM": 43.6}, "energy_without_thermal_terms_by_ωB97M-V_kJ_per_mol": -30.1, "centre": "Si2", "centre's_charge": 1.87, "centre's_neighbours": [{"atoms": "Si2–N5", "group": "NH(Si), which leaves", "length_ang": 1.731, "bond_order": 0.76, "charge": -1.19, "hydrogen_bonds_accepted": 0}, {"atoms": "Si2–N1", "group": "NH₂", "length_ang": 1.755, "bond_order": 0.72, "charge": -1.0, "hydrogen_bonds_accepted": 1, "angle_from_the_leaving_atom": 125}, {"atoms": "Si2–F3", "group": "F", "length_ang": 1.76, "bond_order": 0.42, "charge": -0.62, "hydrogen_bonds_accepted": 1, "angle_from_the_leaving_atom": 89}, {"atoms": "Si2–F4", "group": "F", "length_ang": 1.722, "bond_order": 0.48, "charge": -0.66, "hydrogen_bonds_accepted": 0, "angle_from_the_leaving_atom": 93}, {"atoms": "Si2–O8", "group": "OH", "length_ang": 1.715, "bond_order": 0.62, "charge": -0.85, "hydrogen_bonds_accepted": 1, "angle_from_the_leaving_atom": 119}]}, {"point": "saddle 3", "what": "Between the two ends of its descents, H17 moves from O7 to N1 and H24 moves from O10 to O7.", "unstable_mode_per_cm": "723i", "that_mode_mostly_changes": ["O10–H24", "O7–H24"], "free_energy_at_25_C_kJ_per_mol": {"ωB97M-V": 32.2, "PBE0-D3(BJ)": 23.8, "r²SCAN-D4": 12.7, "LC-ωPBE-D3(BJ)": 28.3, "CCSD(T)": 43.8, "ωB97M-V in C-PCM": 39.4}, "energy_without_thermal_terms_by_ωB97M-V_kJ_per_mol": -25.2, "note": "By ωB97M-V, with the thermal terms, it lies under a neighbouring minimum, and so is no barrier from that side.", "centre": "Si2", "centre's_charge": 1.88, "centre's_neighbours": [{"atoms": "Si2–N5", "group": "NH(Si), which leaves", "length_ang": 1.729, "bond_order": 0.77, "charge": -1.19, "hydrogen_bonds_accepted": 0}, {"atoms": "Si2–N1", "group": "NH₂", "length_ang": 1.773, "bond_order": 0.68, "charge": -0.98, "hydrogen_bonds_accepted": 1, "angle_from_the_leaving_atom": 124}, {"atoms": "Si2–F3", "group": "F", "length_ang": 1.758, "bond_order": 0.43, "charge": -0.62, "hydrogen_bonds_accepted": 1, "angle_from_the_leaving_atom": 89}, {"atoms": "Si2–F4", "group": "F", "length_ang": 1.723, "bond_order": 0.48, "charge": -0.66, "hydrogen_bonds_accepted": 0, "angle_from_the_leaving_atom": 93}, {"atoms": "Si2–O8", "group": "OH", "length_ang": 1.703, "bond_order": 0.65, "charge": -0.87, "hydrogen_bonds_accepted": 1, "angle_from_the_leaving_atom": 121}], "other_changing_bonds": [{"atoms": "N1–H17", "length_ang": 1.568, "bond_order": 0.23}, {"atoms": "O7–H17", "length_ang": 1.061, "bond_order": 0.61}, {"atoms": "O7–H24", "length_ang": 1.209, "bond_order": 0.42}, {"atoms": "O10–H24", "length_ang": 1.215, "bond_order": 0.42}]}, {"point": "intermediate 3", "what": "an adduct", "molecules": "Si₂H₈N₂OF₂ + 3 H₂O", "free_energy_at_25_C_kJ_per_mol": {"ωB97M-V": -34.4, "PBE0-D3(BJ)": -33.3, "r²SCAN-D4": -40.7, "LC-ωPBE-D3(BJ)": -35.4, "CCSD(T)": -32.3, "ωB97M-V in C-PCM": -31.4}, "energy_without_thermal_terms_by_ωB97M-V_kJ_per_mol": -95.3, "centre": "Si2", "centre's_charge": 1.91, "centre's_neighbours": [{"atoms": "Si2–N5", "group": "NH(Si), which leaves", "length_ang": 1.719, "bond_order": 0.77, "charge": -1.2, "hydrogen_bonds_accepted": 0}, {"atoms": "Si2–N1", "group": "NH₃", "length_ang": 1.976, "bond_order": 0.42, "charge": -0.77, "hydrogen_bonds_accepted": 0, "angle_from_the_leaving_atom": 91}, {"atoms": "Si2–F3", "group": "F", "length_ang": 1.7, "bond_order": 0.51, "charge": -0.63, "hydrogen_bonds_accepted": 0, "angle_from_the_leaving_atom": 92}, {"atoms": "Si2–F4", "group": "F", "length_ang": 1.646, "bond_order": 0.58, "charge": -0.61, "hydrogen_bonds_accepted": 0, "angle_from_the_leaving_atom": 120}, {"atoms": "Si2–O7", "group": "OH", "length_ang": 1.661, "bond_order": 0.71, "charge": -0.9, "hydrogen_bonds_accepted": 1, "angle_from_the_leaving_atom": 124}]}, {"point": "saddle 4", "what": "Between the two ends of its descents, Si2–O9 forms.", "unstable_mode_per_cm": "69i", "that_mode_mostly_changes": ["Si2–O9"], "free_energy_at_25_C_kJ_per_mol": {"ωB97M-V": 8.8, "PBE0-D3(BJ)": 15.6, "r²SCAN-D4": 5.3, "LC-ωPBE-D3(BJ)": 10.3, "CCSD(T)": 17.2, "ωB97M-V in C-PCM": 13.7}, "energy_without_thermal_terms_by_ωB97M-V_kJ_per_mol": -55.9, "centre": "Si2", "centre's_charge": 1.89, "centre's_neighbours": [{"atoms": "Si2–N5", "group": "NH(Si), which leaves", "length_ang": 1.743, "bond_order": 0.7, "charge": -1.21, "hydrogen_bonds_accepted": 0}, {"atoms": "Si2–N1", "group": "NH₃", "length_ang": 1.944, "bond_order": 0.45, "charge": -0.76, "hydrogen_bonds_accepted": 0, "angle_from_the_leaving_atom": 97}, {"atoms": "Si2–F3", "group": "F", "length_ang": 1.682, "bond_order": 0.53, "charge": -0.62, "hydrogen_bonds_accepted": 0, "angle_from_the_leaving_atom": 97}, {"atoms": "Si2–F4", "group": "F", "length_ang": 1.682, "bond_order": 0.54, "charge": -0.63, "hydrogen_bonds_accepted": 0, "angle_from_the_leaving_atom": 103}, {"atoms": "Si2–O7", "group": "OH", "length_ang": 1.709, "bond_order": 0.64, "charge": -0.89, "hydrogen_bonds_accepted": 1, "angle_from_the_leaving_atom": 103}, {"atoms": "Si2–O9", "group": "OH₂", "length_ang": 2.434, "bond_order": 0.17, "charge": -0.76, "hydrogen_bonds_accepted": 0, "angle_from_the_leaving_atom": 174}]}, {"point": "intermediate 4", "what": "an adduct", "molecules": "Si₂H₁₀N₂O₂F₂ + 2 H₂O", "free_energy_at_25_C_kJ_per_mol": {"ωB97M-V": 0.9, "PBE0-D3(BJ)": 6.4, "r²SCAN-D4": -5.0, "LC-ωPBE-D3(BJ)": -0.9, "CCSD(T)": 9.9, "ωB97M-V in C-PCM": 3.6}, "energy_without_thermal_terms_by_ωB97M-V_kJ_per_mol": -68.4, "centre": "Si2", "centre's_charge": 1.86, "centre's_neighbours": [{"atoms": "Si2–N5", "group": "NH(Si), which leaves", "length_ang": 1.769, "bond_order": 0.66, "charge": -1.2, "hydrogen_bonds_accepted": 0}, {"atoms": "Si2–N1", "group": "NH₃", "length_ang": 1.95, "bond_order": 0.44, "charge": -0.76, "hydrogen_bonds_accepted": 0, "angle_from_the_leaving_atom": 95}, {"atoms": "Si2–F3", "group": "F", "length_ang": 1.715, "bond_order": 0.5, "charge": -0.65, "hydrogen_bonds_accepted": 0, "angle_from_the_leaving_atom": 176}, {"atoms": "Si2–F4", "group": "F", "length_ang": 1.713, "bond_order": 0.49, "charge": -0.64, "hydrogen_bonds_accepted": 0, "angle_from_the_leaving_atom": 90}, {"atoms": "Si2–O7", "group": "OH", "length_ang": 1.742, "bond_order": 0.58, "charge": -0.9, "hydrogen_bonds_accepted": 1, "angle_from_the_leaving_atom": 92}, {"atoms": "Si2–O9", "group": "OH₂", "length_ang": 1.947, "bond_order": 0.37, "charge": -0.69, "hydrogen_bonds_accepted": 0, "angle_from_the_leaving_atom": 92}]}, {"point": "saddle 5", "what": "Between the two ends of its descents, H11 moves from O7 to O9 and H13 moves from O9 to N5.", "unstable_mode_per_cm": "1184i", "that_mode_mostly_changes": ["N5–H13", "O9–H13"], "free_energy_at_25_C_kJ_per_mol": {"ωB97M-V": 25.9, "PBE0-D3(BJ)": 19.8, "r²SCAN-D4": 3.7, "LC-ωPBE-D3(BJ)": 16.5, "CCSD(T)": 37.9, "ωB97M-V in C-PCM": 27.4}, "energy_without_thermal_terms_by_ωB97M-V_kJ_per_mol": -35.2, "centre": "Si2", "centre's_charge": 1.87, "centre's_neighbours": [{"atoms": "Si2–N5", "group": "NH₂(Si), which leaves", "length_ang": 1.876, "bond_order": 0.55, "charge": -1.05, "hydrogen_bonds_accepted": 0}, {"atoms": "Si2–N1", "group": "NH₃", "length_ang": 1.956, "bond_order": 0.45, "charge": -0.75, "hydrogen_bonds_accepted": 0, "angle_from_the_leaving_atom": 176}, {"atoms": "Si2–F3", "group": "F", "length_ang": 1.694, "bond_order": 0.52, "charge": -0.64, "hydrogen_bonds_accepted": 0, "angle_from_the_leaving_atom": 94}, {"atoms": "Si2–F4", "group": "F", "length_ang": 1.697, "bond_order": 0.51, "charge": -0.65, "hydrogen_bonds_accepted": 0, "angle_from_the_leaving_atom": 89}, {"atoms": "Si2–O7", "group": "OH₂", "length_ang": 1.866, "bond_order": 0.44, "charge": -0.75, "hydrogen_bonds_accepted": 0, "angle_from_the_leaving_atom": 91}, {"atoms": "Si2–O8", "group": "OH", "length_ang": 1.739, "bond_order": 0.57, "charge": -0.9, "hydrogen_bonds_accepted": 1, "angle_from_the_leaving_atom": 94}], "other_changing_bonds": [{"atoms": "N5–H13", "length_ang": 1.28, "bond_order": 0.44}, {"atoms": "O7–H11", "length_ang": 1.08, "bond_order": 0.56}, {"atoms": "O9–H11", "length_ang": 1.399, "bond_order": 0.28}, {"atoms": "O9–H13", "length_ang": 1.243, "bond_order": 0.41}]}, {"point": "intermediate 5", "what": "an adduct", "molecules": "Si₂H₁₀N₂O₂F₂ + 2 H₂O", "free_energy_at_25_C_kJ_per_mol": {"ωB97M-V": -45.0, "PBE0-D3(BJ)": -38.9, "r²SCAN-D4": -49.5, "LC-ωPBE-D3(BJ)": -48.3, "CCSD(T)": -37.9, "ωB97M-V in C-PCM": -42.2}, "energy_without_thermal_terms_by_ωB97M-V_kJ_per_mol": -115.1, "centre": "Si2", "centre's_charge": 1.88, "centre's_neighbours": [{"atoms": "Si2–N5", "group": "NH₂(Si), which leaves", "length_ang": 1.962, "bond_order": 0.44, "charge": -0.94, "hydrogen_bonds_accepted": 0}, {"atoms": "Si2–N1", "group": "NH₃", "length_ang": 1.958, "bond_order": 0.44, "charge": -0.76, "hydrogen_bonds_accepted": 0, "angle_from_the_leaving_atom": 173}, {"atoms": "Si2–F3", "group": "F", "length_ang": 1.701, "bond_order": 0.5, "charge": -0.65, "hydrogen_bonds_accepted": 0, "angle_from_the_leaving_atom": 88}, {"atoms": "Si2–F4", "group": "F", "length_ang": 1.717, "bond_order": 0.49, "charge": -0.65, "hydrogen_bonds_accepted": 0, "angle_from_the_leaving_atom": 88}, {"atoms": "Si2–O7", "group": "OH", "length_ang": 1.737, "bond_order": 0.57, "charge": -0.9, "hydrogen_bonds_accepted": 1, "angle_from_the_leaving_atom": 92}, {"atoms": "Si2–O8", "group": "OH", "length_ang": 1.735, "bond_order": 0.59, "charge": -0.94, "hydrogen_bonds_accepted": 0, "angle_from_the_leaving_atom": 92}], "imaginary_modes_counted_as_real_per_cm": ["39i"]}, {"point": "saddle 6", "what": "Between the two ends of its descents, Si2–N5 breaks.", "unstable_mode_per_cm": "87i", "that_mode_mostly_changes": ["Si2–N5"], "free_energy_at_25_C_kJ_per_mol": {"ωB97M-V": -24.5, "PBE0-D3(BJ)": -17.5, "r²SCAN-D4": -28.7, "LC-ωPBE-D3(BJ)": -23.1, "CCSD(T)": -16.6, "ωB97M-V in C-PCM": -21.8}, "energy_without_thermal_terms_by_ωB97M-V_kJ_per_mol": -84.9, "centre": "Si2", "centre's_charge": 1.93, "centre's_neighbours": [{"atoms": "Si2–N5", "group": "NH₂(Si), which leaves", "length_ang": 2.771, "bond_order": 0.1, "charge": -1.0, "hydrogen_bonds_accepted": 0}, {"atoms": "Si2–N1", "group": "NH₃", "length_ang": 1.914, "bond_order": 0.47, "charge": -0.77, "hydrogen_bonds_accepted": 0, "angle_from_the_leaving_atom": 86}, {"atoms": "Si2–F3", "group": "F", "length_ang": 1.684, "bond_order": 0.55, "charge": -0.63, "hydrogen_bonds_accepted": 0, "angle_from_the_leaving_atom": 83}, {"atoms": "Si2–F4", "group": "F", "length_ang": 1.667, "bond_order": 0.55, "charge": -0.62, "hydrogen_bonds_accepted": 0, "angle_from_the_leaving_atom": 72}, {"atoms": "Si2–O7", "group": "OH", "length_ang": 1.684, "bond_order": 0.68, "charge": -0.92, "hydrogen_bonds_accepted": 0, "angle_from_the_leaving_atom": 79}, {"atoms": "Si2–O8", "group": "OH", "length_ang": 1.687, "bond_order": 0.66, "charge": -0.89, "hydrogen_bonds_accepted": 1, "angle_from_the_leaving_atom": 174}]}, {"point": "the products' complex", "molecules": "SiH₅NO₂F₂ + SiH₅N + 2 H₂O", "free_energy_at_25_C_kJ_per_mol": {"ωB97M-V": -56.0, "PBE0-D3(BJ)": -55.6, "r²SCAN-D4": -64.9, "LC-ωPBE-D3(BJ)": -57.2, "CCSD(T)": -52.5, "ωB97M-V in C-PCM": -54.6}, "energy_without_thermal_terms_by_ωB97M-V_kJ_per_mol": -119.4, "centre": "Si2", "centre's_charge": 1.96, "centre's_neighbours": [{"atoms": "Si2–N5", "group": "NH₂(Si), which leaves", "length_ang": 3.924, "bond_order": 0, "charge": -1.01, "hydrogen_bonds_accepted": 1}, {"atoms": "Si2–N1", "group": "NH₃", "length_ang": 1.957, "bond_order": 0.42, "charge": -0.77, "hydrogen_bonds_accepted": 0}, {"atoms": "Si2–F3", "group": "F", "length_ang": 1.692, "bond_order": 0.53, "charge": -0.64, "hydrogen_bonds_accepted": 0}, {"atoms": "Si2–F4", "group": "F", "length_ang": 1.641, "bond_order": 0.58, "charge": -0.61, "hydrogen_bonds_accepted": 0}, {"atoms": "Si2–O7", "group": "OH", "length_ang": 1.647, "bond_order": 0.74, "charge": -0.93, "hydrogen_bonds_accepted": 1}, {"atoms": "Si2–O8", "group": "OH", "length_ang": 1.661, "bond_order": 0.71, "charge": -0.92, "hydrogen_bonds_accepted": 0}]}], "another_path": {"mechanism": "associative: the centre takes a new group, and the bond breaks afterwards", "points": ["the reactants' complex", "saddle 1", "intermediate 1", "saddle 2", "intermediate 2", {"point": "saddle 7", "what": "Between the two ends of its descents, H13 moves from O8 to N5.", "unstable_mode_per_cm": "683i", "that_mode_mostly_changes": ["N5–H13", "O8–H13"], "free_energy_at_25_C_kJ_per_mol": {"ωB97M-V": 38.3, "PBE0-D3(BJ)": 29.4, "r²SCAN-D4": 20.5, "LC-ωPBE-D3(BJ)": 33.1, "CCSD(T)": 48.8, "ωB97M-V in C-PCM": 47.8}, "energy_without_thermal_terms_by_ωB97M-V_kJ_per_mol": -22.7, "centre": "Si2", "centre's_charge": 1.88, "centre's_neighbours": [{"atoms": "Si2–N5", "group": "NH(Si), which leaves", "length_ang": 1.806, "bond_order": 0.61, "charge": -1.09, "hydrogen_bonds_accepted": 1}, {"atoms": "Si2–N1", "group": "NH₂", "length_ang": 1.743, "bond_order": 0.75, "charge": -1.01, "hydrogen_bonds_accepted": 1, "angle_from_the_leaving_atom": 120}, {"atoms": "Si2–F3", "group": "F", "length_ang": 1.738, "bond_order": 0.45, "charge": -0.63, "hydrogen_bonds_accepted": 1, "angle_from_the_leaving_atom": 89}, {"atoms": "Si2–F4", "group": "F", "length_ang": 1.732, "bond_order": 0.46, "charge": -0.65, "hydrogen_bonds_accepted": 0, "angle_from_the_leaving_atom": 89}, {"atoms": "Si2–O7", "group": "OH", "length_ang": 1.674, "bond_order": 0.72, "charge": -0.91, "hydrogen_bonds_accepted": 0, "angle_from_the_leaving_atom": 116}], "other_changing_bonds": [{"atoms": "N5–H13", "length_ang": 1.386, "bond_order": 0.35}, {"atoms": "O8–H13", "length_ang": 1.155, "bond_order": 0.49}]}, {"point": "intermediate 6", "what": "an adduct", "molecules": "Si₂H₈N₂OF₂ + 3 H₂O", "free_energy_at_25_C_kJ_per_mol": {"ωB97M-V": 0.6, "PBE0-D3(BJ)": 0.7, "r²SCAN-D4": -4.3, "LC-ωPBE-D3(BJ)": -0.9, "CCSD(T)": 4.3, "ωB97M-V in C-PCM": 6.1}, "energy_without_thermal_terms_by_ωB97M-V_kJ_per_mol": -63.4, "centre": "Si2", "centre's_charge": 1.91, "centre's_neighbours": [{"atoms": "Si2–N5", "group": "NH₂(Si), which leaves", "length_ang": 1.98, "bond_order": 0.42, "charge": -0.95, "hydrogen_bonds_accepted": 0}, {"atoms": "Si2–N1", "group": "NH₂", "length_ang": 1.724, "bond_order": 0.78, "charge": -1.02, "hydrogen_bonds_accepted": 1, "angle_from_the_leaving_atom": 90}, {"atoms": "Si2–F3", "group": "F", "length_ang": 1.647, "bond_order": 0.57, "charge": -0.6, "hydrogen_bonds_accepted": 0, "angle_from_the_leaving_atom": 86}, {"atoms": "Si2–F4", "group": "F", "length_ang": 1.692, "bond_order": 0.53, "charge": -0.64, "hydrogen_bonds_accepted": 0, "angle_from_the_leaving_atom": 177}, {"atoms": "Si2–O10", "group": "OH", "length_ang": 1.673, "bond_order": 0.69, "charge": -0.88, "hydrogen_bonds_accepted": 1, "angle_from_the_leaving_atom": 87}]}, {"point": "saddle 8", "what": "Between the two ends of its descents, Si2–N5 breaks.", "unstable_mode_per_cm": "29i", "that_mode_mostly_changes": ["Si2–N5"], "free_energy_at_25_C_kJ_per_mol": {"ωB97M-V": 2.4, "PBE0-D3(BJ)": 3.1, "r²SCAN-D4": -3.9, "LC-ωPBE-D3(BJ)": 5.7, "CCSD(T)": 7.0, "ωB97M-V in C-PCM": 2.3}, "energy_without_thermal_terms_by_ωB97M-V_kJ_per_mol": -46.6, "centre": "Si2", "centre's_charge": 1.99, "centre's_neighbours": [{"atoms": "Si2–N5", "group": "NH₂(Si), which leaves", "length_ang": 2.98, "bond_order": 0.07, "charge": -1.02, "hydrogen_bonds_accepted": 0}, {"atoms": "Si2–N1", "group": "NH₂", "length_ang": 1.702, "bond_order": 0.8, "charge": -1.04, "hydrogen_bonds_accepted": 1, "angle_from_the_leaving_atom": 76}, {"atoms": "Si2–F3", "group": "F", "length_ang": 1.618, "bond_order": 0.61, "charge": -0.6, "hydrogen_bonds_accepted": 0, "angle_from_the_leaving_atom": 175}, {"atoms": "Si2–F4", "group": "F", "length_ang": 1.612, "bond_order": 0.62, "charge": -0.58, "hydrogen_bonds_accepted": 0, "angle_from_the_leaving_atom": 75}, {"atoms": "Si2–O7", "group": "OH", "length_ang": 1.602, "bond_order": 0.83, "charge": -0.93, "hydrogen_bonds_accepted": 0, "angle_from_the_leaving_atom": 80}]}, "the products' complex"]}, "net_reaction": {"about": "That bond's reaction with the neutral reagent, between separate molecules in the continuum with no explicit water, each at 1 mol/L but for water, which is pure. Against eight measured equilibria, ωB97M-V's net reactions are 28 kJ/mol (109%) too favourable for the four in which HF replaces a borate's OH, and 6 (47%) off on average for the rest.", "smiles": "N[Si](F)(F)N[SiH3] + O >> N[SiH3] + N[Si](O)(F)F", "free_energy_at_25_C_kJ_per_mol": {"ωB97M-V": -32.6, "PBE0-D3(BJ)": -29.9, "r²SCAN-D4": -35.5, "LC-ωPBE-D3(BJ)": -28.6, "CCSD(T)": -31.8, "ωB97M-V in C-PCM": -37.2}, "energy_without_thermal_terms_by_ωB97M-V_kJ_per_mol": -17.5}, "other_saddles_or_held_points": {"about": "These are the structures' own B3LYP-D4 energies, with no thermal terms, above the reactants' complex. None is on the paths above.", "list": [{"between": ["intermediate 3", "intermediate 1"], "is_a_saddle": true, "energy_kJ_per_mol": 18.1, "changing_bonds_ang": ["N–H 1.61", "O–H 1.50", "O–H 1.05", "O–H 1.28", "O–H 1.04", "O–H 1.15"]}, {"between": ["intermediate 6", "intermediate 3"], "is_a_saddle": true, "energy_kJ_per_mol": 18.3, "changing_bonds_ang": ["N–H 1.61", "N–H 1.66", "O–H 1.29", "O–H 1.04", "O–H 1.14", "O–H 1.04"]}, {"between": ["intermediate 6", "intermediate 1"], "is_a_saddle": true, "energy_kJ_per_mol": 30.6, "changing_bonds_ang": ["N–H 1.66", "O–H 1.23", "O–H 1.03", "O–H 1.54", "O–H 1.19", "O–H 1.03"]}]}, "starts_in_the_search": 9833, "doubts": ["Some of these results are doubtful; see the notes after them."], "series": ["Si–NHSiH₃, with NH₂ or F on the centre, in which what changes is the number of F groups on the centre", "Si(NH₂)F₂–NHSiH₃ with each etchant"], "structures_ang": {"the separate cluster": ["N 0.248 1.161 1.427", "Si 1.192 0.328 0.321", "F 2.471 -0.463 0.915", "F 1.914 1.456 -0.581", "N 0.290 -0.795 -0.556", "Si -1.391 -0.720 -1.014", "H 0.493 2.091 1.761", "H -0.384 0.680 2.063", "H 0.787 -1.632 -0.867", "H -2.291 -1.127 0.095", "H -1.588 -1.644 -2.155", "H -1.741 0.665 -1.408"], "the reactants' complex": ["N -0.832 -0.810 2.283", "Si -1.723 -0.141 1.008", "F -3.327 -0.245 1.163", "F -1.487 1.451 1.123", "N -1.336 -0.794 -0.490", "Si -2.315 -1.081 -1.900", "O 1.606 -1.017 -0.921", "O 1.977 -0.222 1.651", "O 1.768 2.431 0.848", "O 1.112 1.579 -1.690", "H -0.811 -1.827 2.376", "H -0.896 -0.377 3.206", "H 1.564 2.222 -0.098", "H -2.805 -2.481 -1.967", "H -3.487 -0.175 -1.873", "H -1.492 -0.816 -3.104", "H 2.288 -1.607 -1.276", "H 1.865 -0.820 0.017", "H 1.952 0.745 1.452", "H 1.060 -0.434 1.938", "H -0.336 -1.001 -0.631", "H 2.610 2.911 0.825", "H 1.337 0.627 -1.550", "H 1.710 1.882 -2.389"], "saddle 1": ["N 0.504 -0.233 1.579", "Si -0.685 -1.015 0.626", "F -1.879 -1.151 1.751", "F -0.439 -2.592 0.349", "N -1.574 -0.206 -0.577", "Si -3.219 0.350 -0.487", "O 1.476 1.642 -1.588", "O 1.071 -0.916 -0.952", "O 3.368 -2.065 0.200", "O 0.478 2.505 0.811", "H 0.358 -0.280 2.588", "H 1.488 -0.382 1.365", "H -1.088 0.038 -1.438", "H -3.428 1.301 0.635", "H -3.508 1.041 -1.766", "H -4.180 -0.768 -0.312", "H 2.406 1.907 -1.652", "H 1.139 2.062 -0.755", "H 1.275 0.018 -1.250", "H 0.867 -1.415 -1.759", "H 2.570 -1.679 -0.223", "H 3.024 -2.538 0.973", "H 0.417 1.576 1.155", "H -0.441 2.802 0.729"], "intermediate 1": ["N 0.897 0.147 1.957", "Si -0.187 -0.800 0.993", "F -1.411 -0.761 2.171", "F -0.095 -2.439 1.064", "N -1.229 -0.130 -0.202", "Si -2.842 0.448 0.031", "O 1.869 1.380 -1.360", "O 1.231 -0.940 -0.297", "O 0.837 -2.745 -2.201", "O 0.874 2.725 0.797", "H 0.662 0.254 2.942", "H 1.899 0.004 1.850", "H -0.849 0.016 -1.135", "H -2.933 1.526 1.051", "H -3.291 1.009 -1.270", "H -3.798 -0.620 0.425", "H 2.823 1.538 -1.426", "H 1.548 1.988 -0.645", "H 1.519 -0.078 -0.736", "H 1.077 -1.612 -1.024", "H 0.442 -2.352 -2.996", "H 0.195 -3.414 -1.914", "H 0.804 1.855 1.279", "H -0.042 3.004 0.649"], "saddle 2": ["N -0.512 1.487 1.021", "Si 0.371 0.031 0.600", "F 1.842 0.909 0.574", "F -1.142 -0.862 0.541", "N 0.998 -1.150 1.697", "Si 0.194 -2.543 2.316", "O -1.417 -1.929 -1.964", "O 0.566 -0.241 -1.093", "O -0.803 3.058 -1.233", "O 0.854 1.670 -2.565", "H 0.003 2.161 1.588", "H -1.437 1.349 1.425", "H 1.956 -1.007 2.010", "H -1.024 -2.226 3.109", "H 1.151 -3.233 3.224", "H -0.206 -3.518 1.267", "H -1.664 -1.870 -1.022", "H -1.129 -2.847 -2.090", "H 0.785 0.763 -1.902", "H -0.095 -0.847 -1.509", "H -0.743 2.513 -0.383", "H -0.530 3.956 -0.990", "H 1.758 2.026 -2.518", "H 0.224 2.349 -2.101"], "intermediate 2": ["N -1.086 0.775 1.168", "Si -0.567 -0.786 0.559", "F 1.032 -0.114 0.256", "F -2.145 -1.440 0.777", "N 0.167 -2.038 1.503", "Si 1.841 -2.259 1.849", "O -1.778 2.453 -0.905", "O -0.707 -0.997 -1.137", "O 2.017 1.503 -1.656", "O -0.376 1.114 -2.540", "H -0.358 1.350 1.591", "H -1.895 0.756 1.788", "H -0.469 -2.721 1.910", "H 2.677 -2.493 0.642", "H 1.953 -3.468 2.711", "H 2.452 -1.124 2.592", "H -2.732 2.391 -1.069", "H -1.593 1.841 -0.119", "H -0.500 0.208 -2.063", "H -1.535 -1.431 -1.390", "H 2.198 2.396 -1.323", "H 1.799 0.965 -0.861", "H 0.585 1.375 -2.309", "H -0.980 1.744 -1.975"], "saddle 3": ["N -1.038 0.965 1.091", "Si -0.727 -0.699 0.567", "F 0.942 -0.250 0.243", "F -2.377 -1.119 0.831", "N -0.160 -1.957 1.609", "Si 1.473 -2.362 1.987", "O -1.508 2.522 -0.972", "O -0.903 -0.968 -1.106", "O 2.119 1.305 -1.634", "O -0.360 1.160 -2.605", "H -0.237 1.421 1.530", "H -1.840 1.062 1.716", "H -0.877 -2.523 2.058", "H 2.273 -2.782 0.806", "H 1.431 -3.513 2.930", "H 2.220 -1.264 2.655", "H -1.339 1.927 -0.110", "H -1.065 3.373 -0.821", "H -0.562 0.278 -2.171", "H -1.782 -1.303 -1.337", "H 2.812 0.809 -2.098", "H 1.817 0.713 -0.910", "H 0.614 1.286 -2.414", "H -0.928 1.919 -1.844"], "intermediate 3": ["N -1.762 -1.866 -0.514", "Si -1.060 -0.677 0.899", "F -0.554 0.350 2.156", "F -2.465 -0.998 1.694", "N 0.303 -1.702 1.117", "Si 1.605 -1.463 2.236", "O -1.150 0.542 -0.225", "O 1.455 2.749 -2.028", "O -0.096 2.999 0.228", "O 0.175 0.383 -2.617", "H 0.463 3.039 1.019", "H -1.940 -2.819 -0.181", "H 0.400 -2.523 0.523", "H 2.564 -2.577 2.018", "H 2.327 -0.183 2.021", "H 1.169 -1.503 3.656", "H -1.131 -1.943 -1.318", "H -0.803 1.430 0.053", "H 2.390 2.556 -1.858", "H 1.064 1.888 -2.320", "H -2.653 -1.515 -0.879", "H 0.536 2.978 -0.534", "H -0.456 0.466 -3.348", "H -0.377 0.391 -1.798"], "saddle 4": ["N 0.826 -0.137 0.735", "Si -0.243 -0.413 -0.866", "F 1.225 -0.434 -1.688", "F -1.040 -0.093 -2.312", "N -0.412 -2.140 -0.703", "Si 0.604 -3.371 -1.337", "O -1.555 0.179 0.055", "O -1.600 1.776 2.246", "O 0.232 1.958 -1.140", "O 0.364 3.359 1.207", "H 1.063 2.063 -1.626", "H 0.330 -0.473 1.566", "H -1.248 -2.461 -0.219", "H 0.715 -3.346 -2.822", "H 1.997 -3.295 -0.814", "H 0.038 -4.689 -0.945", "H 1.704 -0.661 0.680", "H -2.329 0.396 -0.483", "H 0.333 2.514 -0.326", "H -1.365 1.236 3.016", "H 1.073 0.840 0.914", "H -1.609 1.146 1.480", "H -0.303 2.816 1.700", "H 1.199 3.231 1.681"], "intermediate 4": ["N 0.741 -2.596 -0.202", "Si 0.823 -0.663 -0.449", "F 2.517 -0.802 -0.676", "F 0.634 -0.920 -2.132", "N -0.921 -0.408 -0.293", "Si -2.083 -0.371 -1.547", "O 1.070 -0.409 1.256", "O -0.339 1.380 2.665", "O 1.120 1.215 -0.865", "O -0.333 2.945 0.458", "H 2.042 1.503 -0.769", "H 0.283 -3.060 -0.991", "H -1.272 -0.206 0.640", "H -2.214 -1.655 -2.292", "H -3.411 -0.086 -0.933", "H -1.845 0.681 -2.576", "H 1.666 -3.025 -0.101", "H 2.000 -0.436 1.516", "H 0.541 1.883 -0.372", "H 0.222 0.694 2.206", "H 0.206 -2.835 0.637", "H 0.204 1.712 3.396", "H -1.232 2.995 0.100", "H -0.420 2.465 1.324"], "saddle 5": ["N 1.307 -0.054 2.324", "Si 0.259 -0.614 0.771", "F -0.671 -1.561 1.824", "F 1.406 -1.849 0.574", "N -0.627 -1.225 -0.765", "Si -2.206 -0.554 -1.176", "O 1.389 0.448 -0.266", "O -0.775 0.773 0.948", "O 1.079 -0.566 -2.476", "O 0.336 2.966 -0.075", "H 1.417 0.078 -1.281", "H 2.099 0.542 2.066", "H 0.181 -0.993 -1.730", "H -2.769 -1.404 -2.259", "H -2.038 0.819 -1.698", "H -3.162 -0.566 -0.045", "H 1.696 -0.859 2.824", "H 1.147 1.408 -0.309", "H -0.672 -2.248 -0.734", "H -1.433 0.693 1.651", "H 0.749 0.476 3.000", "H 1.692 -1.296 -2.647", "H -0.293 2.339 0.364", "H -0.111 3.248 -0.887"], "intermediate 5": ["N 2.125 -1.547 -1.291", "Si 1.003 -0.134 -0.531", "F -0.029 -0.362 -1.863", "F 1.927 0.985 -1.448", "N -0.148 1.359 0.012", "Si 0.019 1.953 1.698", "O 0.058 -1.286 0.363", "O 2.048 0.075 0.838", "O -3.027 0.766 -0.279", "O -2.485 -1.907 -0.101", "H -3.349 0.955 -1.173", "H 2.996 -1.668 -0.767", "H 0.034 2.131 -0.640", "H -0.138 0.822 2.631", "H 1.308 2.653 1.846", "H -1.086 2.920 1.916", "H 1.645 -2.451 -1.283", "H 0.377 -1.424 1.265", "H -1.142 1.107 -0.158", "H 2.789 0.672 0.668", "H 2.384 -1.353 -2.263", "H -2.940 -0.220 -0.241", "H -2.845 -2.321 0.698", "H -1.524 -1.725 0.105"], "saddle 6": ["N 1.255 0.594 -0.109", "Si -0.606 0.972 -0.348", "F -2.209 1.143 -0.834", "F -0.134 1.914 -1.640", "N -0.433 -0.653 -2.586", "Si -0.380 -2.359 -2.263", "O -0.891 -0.541 0.334", "O -0.610 2.088 0.918", "O 1.840 -0.557 2.539", "O -0.094 1.167 3.446", "H 1.463 0.138 0.799", "H 0.349 -0.259 -3.111", "H -1.297 -0.302 -3.002", "H -0.246 -3.204 -3.484", "H 0.794 -2.640 -1.401", "H -1.637 -2.744 -1.583", "H 1.824 1.444 -0.164", "H -1.811 -0.831 0.268", "H -1.395 2.653 0.961", "H -0.299 1.553 2.559", "H 1.604 -0.034 -0.839", "H 1.491 -1.458 2.611", "H 0.267 1.901 3.966", "H 1.154 0.016 2.961"], "the products' complex": ["N 2.613 -0.169 -1.296", "Si 0.768 -0.361 -1.918", "F -0.799 -0.560 -2.526", "F 1.373 -0.226 -3.438", "N 0.064 0.299 1.886", "Si -0.045 -1.407 2.210", "O 0.430 1.025 -1.094", "O 0.800 -1.857 -1.198", "O -2.445 1.526 1.672", "O -2.070 2.059 -0.982", "H -1.576 1.057 1.826", "H 3.226 -0.908 -1.653", "H 0.345 0.571 0.937", "H -0.471 -1.557 3.624", "H 1.223 -2.164 2.029", "H -1.072 -1.987 1.313", "H 2.676 -0.202 -0.274", "H -0.505 1.358 -1.126", "H 0.615 0.842 2.554", "H -0.028 -2.356 -1.264", "H 3.025 0.724 -1.586", "H -3.126 0.861 1.853", "H -2.302 1.861 -0.038", "H -2.720 1.572 -1.511"], "saddle 7": ["N -1.315 -1.470 0.502", "Si 0.185 -0.858 1.146", "F -0.664 0.445 1.921", "F 1.047 -2.116 0.324", "N 1.128 0.363 0.207", "Si 2.625 -0.092 -0.622", "O 0.819 -1.296 2.632", "O -0.435 1.514 -1.430", "O -1.923 2.442 0.540", "O -1.819 -0.586 -2.093", "H -1.047 1.992 -0.790", "H -2.169 -1.187 0.979", "H 0.293 0.967 -0.720", "H 3.272 1.183 -1.025", "H 2.305 -0.867 -1.839", "H 3.565 -0.838 0.245", "H -1.693 3.318 0.886", "H 1.410 -2.061 2.590", "H 1.276 1.196 0.789", "H -0.991 0.766 -1.830", "H -1.342 -2.471 0.313", "H -1.364 -1.180 -2.710", "H -1.642 -0.964 -1.179", "H -1.521 1.801 1.165"], "intermediate 6": ["N -0.059 0.461 2.217", "Si -0.521 1.339 0.807", "F 0.048 2.855 0.509", "F -1.903 1.968 1.552", "N 1.093 0.683 -0.134", "Si 1.527 1.452 -1.710", "O 0.819 -2.227 -0.484", "O -0.939 -1.231 -2.403", "O -0.857 -2.253 1.755", "O -1.406 0.647 -0.432", "H 0.912 0.209 2.388", "H -0.514 0.715 3.093", "H 1.895 0.806 0.497", "H 2.402 2.600 -1.402", "H 0.295 1.879 -2.397", "H 2.250 0.442 -2.513", "H 0.239 -2.348 0.301", "H 0.196 -2.046 -1.223", "H -1.196 -0.555 -1.735", "H -1.750 -1.730 -2.585", "H -0.551 -2.780 2.509", "H -0.631 -1.316 1.988", "H 1.014 -0.350 -0.248", "H -2.363 0.778 -0.351"], "saddle 8": ["N -1.966 -0.183 -0.846", "Si -0.651 -0.041 -1.916", "F -1.130 -0.893 -3.205", "F -0.452 1.417 -2.574", "N 0.108 1.721 0.364", "Si 1.314 2.816 -0.236", "O 0.757 -0.694 -1.520", "O 2.012 -0.688 0.784", "O -1.756 -2.534 0.757", "O 0.329 -2.005 2.434", "H -1.558 -3.284 0.176", "H -1.824 -1.752 0.151", "H 1.210 -0.650 -0.625", "H 2.276 2.072 -1.083", "H 2.100 3.506 0.826", "H 0.623 3.853 -1.039", "H -2.031 0.489 -0.084", "H -0.448 -2.206 1.852", "H 0.438 1.014 1.023", "H -0.021 -1.439 3.139", "H -2.883 -0.302 -1.282", "H 2.836 -1.193 0.719", "H 1.443 -1.185 1.431", "H -0.728 2.163 0.750"]}, "notes_on_the_results": {"doubts": ["For saddle 8: the surface is so flat that the vibrations don't confirm it as a saddle.", "Another path's highest level is nearly as low, and its barrier differs by over 10 kJ/mol. Which of the two is taken is uncertain."]}, "run_times": ["search by a learned potential (OrbMol-v2) plus a model of solvation (24 atoms): 1,332 s on 32 vCPUs (AMD EPYC).", "convergence of saddles, with the descents to their ends, by B3LYP-D4 in C-PCM water, in PySCF, 11 runs (24 atoms): 261 to 840 s each on 8 vCPUs (AMD EPYC, Intel Xeon).", "relaxation of the lowest candidates by B3LYP-D4 in C-PCM water, in PySCF, 9 runs (24 atoms): 166 to 405 s each on 8 vCPUs (AMD EPYC).", "vibrations by B3LYP-D4 in C-PCM water, in PySCF, 16 runs (24 atoms): 460 to 894 s each on 16 vCPUs (AMD EPYC, Intel Xeon).", "search by a learned potential (OrbMol-v2) plus a model of solvation, 2 runs (12 atoms): 94 to 287 s each on 16 vCPUs (AMD EPYC).", "relaxation of the lowest candidates by B3LYP-D4 in C-PCM water, in PySCF, 5 runs (3 to 12 atoms): 17 to 133 s each on 4 vCPUs (AMD EPYC).", "vibrations by B3LYP-D4 in C-PCM water, in PySCF, 5 runs (3 to 12 atoms): 7 to 238 s each on 4 vCPUs (AMD EPYC, Intel Xeon).", "search by a learned potential (OrbMol-v2) plus a model of solvation, 3 runs (3 to 8 atoms): 10 to 170 s each on 4 vCPUs (AMD EPYC).", "def2-TZVPD single points in PySCF, in four functionals in SMD water, and in ωB97M-V also in C-PCM and a vacuum, 21 runs (3 to 24 atoms): 18 to 850 s each on 4 vCPUs (AMD EPYC, Intel Xeon)."]}